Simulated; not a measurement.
{"step": "Al(C2H5)(CH3O)* → Al(C2H5)* + CH3O*", "face": "D0₂₃-ZrAl₃(110)", "about": "Part of a network of reactions for the thermal atomic layer deposition of ZrAl3 on itself. The slab was cut from the crystal at rev-vdW-DF2's lattice (a = 4.007, c = 17.296 Å), and is 8.6 Å thick, with its lowest 57% of atoms held and Al outermost. In rev-vdW-DF2 it had the lowest surface energy of 26 endings of 5 low-index faces that aren't polar, each in its smallest cell, at chemical potentials midway between those of the film's equilibria with its two neighbouring solids. In rev-vdW-DF2's tests of this slab with Cl, CO and an adatom, a finer k-mesh than the energies' moved an energy of adsorption by up to 0.03 eV (1.9%), a wider cell (where the site was the same) by 0.01 eV (0.7%), and more held layers by 0.05 eV (3.6%), where the percentages are of those energies' mean size. The film is taken to be this form of the crystal, though it may grow in another, or be amorphous.", "method": "Plane-wave PAW DFT in our DFT code. rev-vdW-DF2 made the structures and vibrations, from starts that learned potentials proposed, and r²SCAN+rVV10, optB88-vdW and RPBE are single points on those structures. optB88-vdW is close kin to rev-vdW-DF2, so their agreement shows little, and RPBE has no dispersion, so it binds large fragments too weakly. A star marks what is adsorbed. Each fragment is alone in its cell on a clean face, where a film that grows is crowded and rough. Energies are electronic, with no zero-point energy unless they say so. The slab is Al66Zr18, with its lowest 48 atoms held, in a cell of 1.47 nm² by 27.5 Å, with a dipole correction. Its k-mesh is 2×2 shifted for structures and 3×3 shifted for energies, which are extrapolated from a Gaussian smearing of 0.2 eV. Each energy had a search for lower electronic states. rev-vdW-DF2's also tested for a magnet, and the other methods have spin only where it found one. Wavenumbers are with the slab held still, so by the reduced mass the stretch of a bond to one of its atoms is too low, by up to about half where that atom is much the lighter. Reactants and products are each at their lowest found, and apart, from runs that aren't among those timed here. Atoms count as bonded within 1.22 times the sum of their covalent radii plus 0.1 Å, and hollows of different stacking aren't told apart.", "search": "The learned potential PET-MAD began 18 scans and 40 guesses with the bonds half made, and refined the lowest, which it also tried at 24 other places. Another learned potential climbed from 32 copies of the lowest tops. DFT tried 3 of the lowest paths, and a lower one may exist. Moves between sites and conformers are taken to be faster than the step. One calculator jumped between all these structures, which is the likely cause of any warning on its trajectory's energy.", "known_errors": ["Against 15 barriers of small molecules on Ru, Rh, Ir and NiAl, derived from measurements (three are those of functionals that match molecular beams, one of them RPBE), the mean absolute error was 0.41 eV (46% of the mean size) in rev-vdW-DF2, 0.50 (55%) in r²SCAN+rVV10, 0.35 (39%) in optB88-vdW and 0.16 (18%) in RPBE. On average rev-vdW-DF2 put the 7 from the gas 0.56 eV (77%) too low, the 5 splittings on the surface 0.29 eV (31%) too low and the 3 recombinations 0.28 eV (22%) too high. In rev-vdW-DF2, 29 differences between them of over 0.2 eV (0.87 on average) were 58% off, and 86% had the right sign. So rev-vdW-DF2 missed our pass mark (0.2 eV and 25%, with differences under 50% off and 85% right in sign). RPBE met it. Trends between faces are barely tested. No measured case had a halogen, a precursor or a large ligand, or was on Mo or a silicide.", "In all 26 whole reactions that were checked against tabulated enthalpies (of metal halides, carbonyls and RuO₄), all four methods put the way from the gaseous precursor to the film too far uphill, by a mean 1.6 to 1.9 eV a molecule (47% to 57% of the mean size). Their spread doesn't show this error, and how it's shared among the steps is unknown.", "A random 162 steps were searched again on PET-MAD alone, about three times as hard and from another seed. In rev-vdW-DF2 its top was over 0.1 eV lower (about 14% of a typical barrier) in 24, and that much higher in 11. Only 10 of the lower ones were converged saddles that lead to the products, and those were at most 0.5 eV lower.", "As a test of the program alone, VASP made r²SCAN+rVV10 single points on the same structures for 1099 steps of smaller fragments without spin. Its barriers differed from our DFT code's by a mean 0.004 eV (0.6% of their mean size), and by at most 0.03."], "outcome": "The top is a saddle that was converged on DFT's forces, with a negative curvature along its mode. DFT relaxations from its two sides gave the structures before and after it. Those could stop at 0.05 eV/Å, so either may be a shelf and no true minimum.", "top_above_the_reactants_eV": {"rev-vdW-DF2": 0.59, "r²SCAN+rVV10": 0.62, "optB88-vdW": 0.63, "RPBE": 0.66, "range": "0.07 eV, 11% of their mean size (0.04 eV without RPBE)"}, "reaction_energy_eV": {"rev-vdW-DF2": 0.12, "r²SCAN+rVV10": 0.05, "optB88-vdW": 0.18, "RPBE": 0.06, "range": "0.13 eV, 127% of their mean size (0.13 eV without RPBE)", "signs": "agree"}, "rates": {"about": "By transition-state theory, at kT/h over the highest in free energy of the top and the two sides, with no tunnelling, diffusion or count of equivalent paths. Where two fragments meet, a constant is per site, and is to be multiplied by both coverages. The adsorbate's atoms vibrate harmonically on a rigid slab, with imaginary modes and those under 50 cm⁻¹ raised to that, which understates the entropy of what is loosely bound.", "°C": [200, 300, 400], "forward": {"rev-vdW-DF2_zero_point_change_to_the_top_eV": -0.01, "rev-vdW-DF2_prefactor_over_the_top_at_300_°C_per_s": "9.8e+11", "log10_rate_constant_per_s": {"rev-vdW-DF2": [5.8, 6.9, 7.6], "r²SCAN+rVV10": [5.5, 6.6, 7.4], "optB88-vdW": [5.4, 6.6, 7.4], "RPBE": [5.1, 6.3, 7.1], "range": [0.7, 0.6, 0.5], "range_without_RPBE": [0.4, 0.3, 0.2]}}, "backward": {"rev-vdW-DF2_zero_point_change_to_the_top_eV": 0.0, "rev-vdW-DF2_prefactor_over_the_top_at_300_°C_per_s": "1.6e+12", "log10_rate_constant_per_s": {"rev-vdW-DF2": [7.2, 8.1, 8.7], "r²SCAN+rVV10": [6.1, 7.2, 7.9], "optB88-vdW": [7.4, 8.3, 8.9], "RPBE": [5.9, 7.0, 7.7], "range": [1.5, 1.3, 1.2], "range_without_RPBE": [1.3, 1.1, 1.0]}}}, "in_rev-vdW-DF2": {"apart": {"Al(C2H5)(CH3O)*": "Al to 4 Al and 1 Zr; O to 1 Al", "Al(C2H5)*": "Al to 5 Al", "CH3O*": "O to 2 Al"}, "along_the_path": {"before": {"eV_against_the_top_on_the_structures_mesh": -0.49, "parting_Al1–O13_Å": 1.87, "bonded": "Al to 3 Al and 1 Zr; O to 1 Al"}, "top": {"eV_against_the_top_on_the_structures_mesh": 0.0, "parting_Al1–O13_Å": 2.08, "bonded": "Al to 3 Al and 1 Zr; O to 2 Al"}, "after": {"eV_against_the_top_on_the_structures_mesh": -0.36, "parting_Al1–O13_Å": 3.69, "bonded": "Al to 4 Al and 1 Zr; O to 2 Al"}}, "at_the_top": {"bonds_to_the_slab_Å": {"Al1–Al(s)": [2.62, 2.72, 2.97], "Al1–Zr(s)": [2.89], "O13–Al(s)": [1.94, 2.34]}, "own_bonds_Å": {"Al1–C2": 1.99, "C2–C5": 1.54, "Al1–O13": 2.08, "C9–O13": 1.46}, "bader_charge_e": -0.71, "bader_charges_e": {"Al1": 0.97, "C2": -0.65, "C5": 0.03, "C9": 0.42, "O13": -1.48}, "work_function_eV": {"clean": 4.21, "with_it": 3.77}, "d_band_centre_of_the_bonded_atoms_when_clean_eV": 1.24, "largest_move_of_a_slab_atom_Å": 0.24, "wavenumbers_cm-1": "71i 42 54 84 95 144 150 169 191 210 235 262 276 365 579 617 894 924 929 965 1130 1135 1158 1207 1362 1397 1411 1434 1439 1440 1450 2909 2926 2932 2956 2969 2976 3009 3027", "structure_Å": "Al1 0.00 0.00 1.16; C2 0.18 -0.59 3.05; H3 1.03 -1.29 3.10; H4 0.44 0.26 3.70; C5 -1.11 -1.28 3.54; H6 -1.00 -1.67 4.57; H7 -1.37 -2.14 2.90; H8 -1.97 -0.60 3.54; C9 -0.90 2.60 2.64; H10 -0.03 2.80 3.28; H11 -1.58 1.89 3.14; H12 -1.44 3.53 2.43; O13 -0.44 2.03 1.38; Zr(s) -0.94 -0.86 -1.43; Al(s) 1.07 1.14 -1.36; Al(s) -1.66 1.62 -0.06; Al(s) 1.72 -1.51 -0.31; Al(s) 0.59 3.57 -0.06"}}, "run_times": ["a search for a fragment's poses with the learned potential PET-MAD (97 atoms): 913 s on 16 vCPUs (Intel Xeon).", "a search for a step's saddles with the learned potential PET-MAD (97 atoms): 2,591 s on 16 vCPUs (Intel Xeon).", "rev-vdW-DF2 search for a saddle and its ends in our DFT code, with the learned potential PET-MAD choosing the steps, 2 runs (97 atoms): 755 to 1,347 s each on 16 vCPUs (Intel Xeon).", "rev-vdW-DF2 relaxation of a slab in our DFT code (84 atoms): 34 s on 16 vCPUs (Intel Xeon).", "rev-vdW-DF2 single point on a slab in our DFT code, with a search for lower electronic states, 3 runs (84 to 97 atoms): 20 to 343 s each on 16 vCPUs (AMD EPYC).", "r²SCAN+rVV10 single point on a slab in our DFT code, with a search for lower electronic states, 2 runs (84 to 97 atoms): 112 to 476 s each on 16 vCPUs (AMD EPYC, Intel Xeon).", "optB88-vdW single point on a slab in our DFT code, with a search for lower electronic states, 2 runs (84 to 97 atoms): 71 to 114 s each on 16 vCPUs (AMD EPYC, Intel Xeon).", "RPBE single point on a slab in our DFT code, with a search for lower electronic states, 2 runs (84 to 97 atoms): 30 to 46 s each on 16 vCPUs (AMD EPYC, Intel Xeon).", "searches for saddles and their ends with a learned potential, and not DFT (97 atoms): 32 s on one shared H100.", "rev-vdW-DF2 force constants of an adsorbate by finite differences in our DFT code, 3 runs (97 atoms): 551 to 1,397 s each on 16 vCPUs (Intel Xeon)."]}